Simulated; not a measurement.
{"formula": "CsVO3", "space_group": "Pbcm", "property": "relaxed structure and ground state", "method": {"name": "MS2", "program": "VASP 6.6.1", "in_general": "The crystal is relaxed with density functional theory in VASP, a plane-wave PAW code, using MS2, a meta-GGA functional, with spin. DFT starts from a learned potential's guess (PET-MAD or PET-OMat) where that lies near the starting structure, and from the starting structure too where the guess goes far. A few collinear magnetic orders are tried wherever a moment survives, and the relaxation keeps the starting symmetry unless such an order lowers it. All this is at 0 K, for perfectly ordered crystals, without zero-point energy, spin–orbit coupling, a Hubbard U or long-range dispersion forces. VASP gives the energies, forces and stresses, and our own optimiser moves the atoms and the cell, with the stress corrected for the finite cutoff. In our tests, runs on one structure settled in states up to 0.17 eV per atom apart, and volumes were up to 8% too small."}, "structure": {"cell": {"a": 5.5, "b": 12.356, "c": 5.781}, "sites": [["Cs", "4d", 0.0938, 0.0975, 0.25], ["V", "4d", 0.4466, 0.8276, 0.25], ["O", "4c", 0.4618, 0.25, 0], ["O", "4d", 0.1508, 0.8479, 0.25], ["O", "4d", 0.4116, 0.4441, 0.25]], "relaxed_in": "MS2", "starting_structure": "a measured one from the Crystallography Open Database", "before_relaxation": {"space_group": "Pbcm", "cell": {"a": 5.393, "b": 12.249, "c": 5.786}, "sites": [["Cs", "4d", 0.0817, 0.099, 0.25], ["V", "4d", 0.4511, 0.8277, 0.25], ["O", "4c", 0.4545, 0.25, 0], ["O", "4d", 0.1512, 0.8459, 0.25], ["O", "4d", 0.4099, 0.4467, 0.25]]}}, "values": {"volume_Å3_per_atom": 19.64, "density_g_per_cm3": 3.92, "formation_energy_eV_per_atom": -2.417, "band_gap_eV": 3.4, "least_direct_gap_eV": 3.43, "magnetic_order": "none"}, "measured": ["Measured at an unlisted temperature: a = 5.393 Å, b = 12.249 Å and c = 5.786 Å (Hawthorne and Calvo, Journal of Solid State Chemistry 22, 157, 1977; COD 1527493). The relaxed volume is 2.8% larger. In the measured cell, the relaxed fractional coordinates put every atom within 0.07 Å of its measured place."], "notes_on_the_results": {"notes": ["Relaxed CsVO₃: space group Pbcm, 20 atoms in the primitive cell, 19.64 Å³ per atom, 3.92 g/cm³", "Neighbours: Cs has 10 O at 3.10 to 3.42 Å. V has 4 O (1 at 1.64, 1 at 1.65 and 2 at 1.81 Å) [VO₄ tetrahedron, uneven bonds]. O1 has 2 V at 1.81 Å (148° apart) and 2 Cs at 3.12 Å. O2 has 1 V at 1.65 Å and 4 Cs (1 at 3.10, 2 at 3.26 and 1 at 3.37 Å). O3 has 1 V at 1.64 Å and 4 Cs (1 at 3.32, 1 at 3.36 and 2 at 3.42 Å). The shortest V–V distance is 3.47 Å, Cs–V 3.80 Å and Cs–Cs 3.90 Å.", "Formation energy: −2.417 eV per atom, from bcc Cs (space group Im-3m), bcc V (space group Im-3m) and O₂ molecules.", "Magnetism: no moments survive from a start with parallel spins.", "Band gap (MS2): 3.40 eV, indirect, from a point near k = (0.5, 0, 0.33) to the zone-boundary point k = (0.5, 0, 0). The least direct gap is 3.43 eV, at the zone-boundary point k = (0.5, 0, 0). Here k is in the reciprocal axes of the conventional cell."]}, "run_times": {"this_calculation": ["VASP, MS2 single point (20 atoms, 18 k-points, spin-polarised, light settings): 22 min on 4 vCPUs (AMD EPYC).", "VASP, MS2 single point (20 atoms, 60 k-points): 6.9 min on 16 vCPUs (AMD EPYC).", "The learned potential PET-OMat, finite-difference Hessian to precondition DFT's relaxation (20 atoms): 12 s on 4 vCPUs (AMD EPYC).", "VASP, MS2 relaxation (20 atoms, 18 k-points, 5 steps): 22 min on 16 vCPUs (Intel Xeon).", "VASP, MS2 single point with band energies (20 atoms, 24 k-points, bands at 75 k-points): 19 min on 16 vCPUs (AMD EPYC).", "Together these used 14 vCPU-hours."]}}